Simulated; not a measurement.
{"formula": "Sc2MgAg", "space_group": "P4/mmm", "property": "plasma frequency and Fermi velocity", "method": {"name": "r²SCAN", "program": "The DFT code and BoltzTraP2 26.3.1", "known_error": "In our tests on 28 metals, its plasma frequencies missed the measured ones by 13% in the median and were mostly too high, most of all in the magnets Fe and FeSn, at 1.7 and 2.6 times the measured."}, "notes": ["BoltzTraP2 interpolated the bands from 224 irreducible k-points. The sums over the Fermi surface are at 300 K, without spin–orbit coupling. The plasma frequency is Drude's, unscreened. All electrons are taken to have one mean free path λ, which isn't calculated. Correlations that make electrons heavier are left out."], "structure": {"cell": {"a": 3.513, "c": 6.948}, "sites": [["Sc", "2g", 0, 0, 0.2651], ["Mg", "1c", 0.5, 0.5, 0], ["Ag", "1d", 0.5, 0.5, 0.5]], "relaxed_in": "r²SCAN", "starting_structure": "a calculated one from the Alexandria database"}, "values": {"plasma_frequency_eV": 4.06, "rms_fermi_velocity_1e5_m_per_s": 4.06, "resistivity_times_mean_free_path_1e-16_ohm_m2": 12.9, "lowest_plasma_frequency_eV": 3.44, "highest_plasma_frequency_eV": 4.34, "resistivity_times_mean_free_path_along_best_axis_1e-16_ohm_m2": 11.0, "resistivity_times_mean_free_path_along_worst_axis_1e-16_ohm_m2": 19.9}, "ground_state": {"method": "r²SCAN", "program": "dft", "energy_above_hull_meV_per_atom": 11, "magnetic_order": "none"}, "notes_on_the_results": {"notes": ["The plasma frequency is 4.34 eV in the ab plane and 3.44 along c, with a root mean square of 4.06. On their own k-mesh, these sums have 0.82 states per eV and atom at the Fermi level.", "The resistivity times λ is 11.0 × 10⁻¹⁶ Ω m² in the ab plane and 19.9 along c, with a harmonic mean of 12.9."]}, "run_times": {"this_property": ["r²SCAN single point with band energies, 3 runs (4 atoms, 512 k-points): from 9 s (bands at 105 k-points) to 14 s (bands at 320 k-points) on 4 vCPUs (AMD EPYC), summing to 33 s.", "BoltzTraP2, band interpolation and Boltzmann transport, 2 runs (4 atoms, 5 bands): 5 s (224 irreducible k-points) and 6 s (105 irreducible k-points) on 4 vCPUs (AMD EPYC).", "Together these used 2.9 vCPU-minutes."]}}